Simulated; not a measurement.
{"formula": "BaSrNiO4", "space_group": "I4mm", "property": "magnetic ground state among collinear orders", "method": {"name": "r²SCAN+U (U = 2.4 eV on Ni)", "program": "dft", "known_error": "On oxides and halides with a U in our tests, it told rightly whether a magnet has a net moment or is an antiferromagnet in 158 of 184, missed measured ordered moments by 0.3 μB on average, and gave an order to 10 of 11 that really have none. Its competing phases and elements may have used any of our builds. Put on one zero, their energies agreed within 0.13 meV per atom in nine of ten, but about one magnetic run in fifty ended in another state."}, "notes": ["The moments are spins alone, and a site's is that within a sphere whose radius is about 0.4 of its atom's shortest bond.", "A label such as O1 counts that element's sites, in the structure's order.", "The polarisation is averaged over about 0.1 eV."], "caution": "Some of these results are doubtful; see the notes after them.", "structure": {"cell": {"a": 3.913, "c": 12.684}, "sites": [["Ba", "2a", 0, 0, 0], ["Sr", "2a", 0, 0, 0.2814], ["Ni", "2a", 0, 0, 0.6445], ["O", "2a", 0, 0, 0.4912], ["O", "2a", 0, 0, 0.7951], ["O", "4b", 0, 0.5, 0.1503]], "relaxed_in": "r²SCAN+U (U = 2.4 eV on Ni)", "starting_structure": "a calculated one from the Alexandria database"}, "values": {"magnetic_order": "ferrimagnetic", "kind_of_order_is_decided_in_this_method": true, "net_moment_μB_per_formula_unit": 0.0, "site_moments_μB": {"Ni": 0.96, "O1": -0.21, "O2": -0.23, "O3": -0.25}, "spin_polarisation_at_fermi_level_percent": 100, "whole_band_gap_of_the_insulating_spin_eV": 1.94, "list_of_orders": [{"order": "parallel spins on Ni", "energy_meV_per_magnetic_atom": 0}, {"order": "spins opposed in none of the Ni–Ni pairs at 3.91 Å and all at 6.92 Å", "energy_meV_per_magnetic_atom": 12.9}, {"order": "spins opposed in 1/4 of the Ni–Ni pairs at 3.91 Å and 1/4 at 6.92 Å", "energy_meV_per_magnetic_atom": 116}, {"order": "spins opposed in half of the Ni–Ni pairs at 3.91 Å and half at 6.92 Å (0.7 μB on Ni)", "energy_meV_per_magnetic_atom": 161}, {"order": "spins opposed in all of the Ni–Ni pairs at 3.91 Å and half at 6.92 Å (0.4 μB on Ni)", "energy_meV_per_magnetic_atom": 269}]}, "ground_state": {"method": "r²SCAN+U", "program": "dft", "energy_above_hull_meV_per_atom": 96}, "notes_on_the_results": {"notes": ["By their coarse meshes of k-points, the list's energies can be several meV off.", "The pairs that O bridges at over 140° are Ni–O–Ni at 3.91 Å (176°). The sites' moments are cancelled by an opposed spin that is spread over the other atoms and between them.", "This is the lowest state found from ten collinear starts. The list's distances and energies, per Ni, are from rougher runs with fewer k-points, on the structure relaxed from parallel spins. With the full k-points, and relaxed only where that promised a gain, the best other state whose large spins aren't parallel lies 12.2 meV per Ni higher. The list leaves out the state without moments, which lies at +276.", "The electrons with a U may settle in several states, and this is the lowest that a search found in this cell.", "It is a half-metal, with its gap in the spin of the negative moments.", "The crystal comes out as a metal with its U, which suits insulators: a U favours moments, and an order of charges or orbitals that would open a gap can be missed."]}}